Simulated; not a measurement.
{"formula": "Sr2AgSn3", "space_group": "Pmm2", "property": "relaxed structure and formation energy", "method": {"name": "r²SCAN", "program": "dft", "known_error": "On alloys and other crystals with few anions or none in our tests, it missed measured formation enthalpies by 0.05 eV per atom and volumes by 1.5% on average. Its competing phases and elements may have used any of our builds. Put on one zero, their energies agreed within 0.13 meV per atom in nine of ten, but about one magnetic run in fifty ended in another state."}, "notes": ["A learned potential took the relaxation's first steps, and DFT finished it. No distortion of lower symmetry was looked for, except any that an order of spins or orbitals brings, so the crystal may be unstable against one.", "The values with spin–orbit coupling rest on a further run, with no atom moved. All the others leave it out.", "The hull is built from a list of measured and predicted phases of these elements, in the same method. Most of those were relaxed by a learned potential and then loosely by DFT, which in a few left the potential's cell as it was.", "In our tests the cohesive energies of 22 transition metals missed by 0.4 eV per atom on average, and a compound carries its elements' errors in proportion.", "The states at the Fermi level are averaged over about 0.1 eV.", "A label such as Sr1 counts that element's sites, in the structure's order.", "The formation energy is relative to fcc Sr (ferromagnetic in r²SCAN, unlike the real metal; the moments lower that metal by about 8 meV per Sr atom), fcc Ag and grey Sn.", "r²SCAN puts grey tin, the reference for Sn, about 0.1 eV per atom too far below white tin, the metal (against the real difference in Mehl et al., arXiv:2010.07168). So a metal's formation energy can be about 0.1 eV too high for each Sn atom, as our fit to measured intermetallics also finds, with a wide scatter. That changes its energy above the hull only where elemental Sn is a competing phase."], "values": {"formation_energy_eV_per_atom": -0.551, "energy_above_hull_meV_per_atom": 39, "cohesive_energy_eV_per_atom": 3.26, "band_gap_eV": 0.0, "states_at_fermi_level_per_eV_per_atom": 0.34, "unenhanced_sommerfeld_coefficient_mJ_per_K2_per_mol_of_atoms": 0.8, "density_g_per_cm3": 5.69, "volume_Å3_per_atom": 31.09, "magnetic_order": "none", "formation_energy_with_spin_orbit_eV_per_atom": -0.554, "band_gap_with_spin_orbit_eV": 0.0, "states_at_fermi_level_with_spin_orbit_per_eV_per_atom": 0.34, "dimensions_of_bonding": 3, "is_polar": true, "nearest_neighbours_Å": {"Ag–Sn": 2.67, "Sn–Sn": 2.8, "Sr–Sn": 3.51, "Sr–Ag": 3.52}, "neighbours": {"Sr1": "2 Ag at 3.52 Å and 10 Sn (4 at 3.64, 4 at 3.69 and 2 at 3.71 Å)", "Sr2": "8 Sn (2 at 3.51, 4 at 3.60 and 2 at 3.64 Å) and 4 Ag at 3.68 Å", "Ag": "3 Sn (2 at 2.67 and 1 at 2.69 Å) and 6 Sr (2 at 3.52 and 4 at 3.68 Å)", "Sn1": "1 Ag at 2.69 Å, 2 Sn at 2.86 Å and 6 Sr (4 at 3.60 and 2 at 3.71 Å)", "Sn2": "2 Ag at 2.67 Å, 1 Sn at 2.80 Å and 6 Sr (2 at 3.51 and 4 at 3.69 Å)", "Sn3": "3 Sn (1 at 2.80 and 2 at 2.86 Å) and 6 Sr at 3.64 Å"}, "lowest_mixture_of_other_formulas": [{"formula": "SrSn2", "space_group": "P6_3mc", "share_of_atoms": 0.5, "formation_energy_eV_per_atom": -0.604, "structure_is_by_analogy": true}, {"formula": "SrAgSn", "space_group": "Imm2", "share_of_atoms": 0.5, "formation_energy_eV_per_atom": -0.578, "structure_is_by_analogy": true}], "energy_above_that_mixture_meV_per_atom": 39}, "structure": {"cell": {"a": 4.745, "b": 4.829, "c": 8.143}, "sites": [["Sr", "1a", 0, 0, 0], ["Sr", "1b", 0, 0.5, 0.4975], ["Ag", "1c", 0.5, 0, 0.3188], ["Sn", "1c", 0.5, 0, 0.6492], ["Sn", "1d", 0.5, 0.5, 0.18], ["Sn", "1d", 0.5, 0.5, 0.8364]], "relaxed_in": "r²SCAN", "before_relaxation": {"source": "a calculated one from the Alexandria database", "space_group": "Pmm2", "cell": {"a": 4.653, "b": 4.916, "c": 8.209}, "sites": [["Sr", "1a", 0, 0, 0], ["Sr", "1b", 0, 0.5, 0.5002], ["Ag", "1c", 0.5, 0, 0.3213], ["Sn", "1c", 0.5, 0, 0.6536], ["Sn", "1d", 0.5, 0.5, 0.1805], ["Sn", "1d", 0.5, 0.5, 0.8353]]}}, "notes_on_the_results": {"notes": ["Another structure of this formula, one from Alexandria in space group Cm, lies 27 meV per atom above the crystal.", "No moments survive from a start with parallel spins."]}, "run_times": {"relaxation_and_ground_state": ["The learned potential PET-MAD, first guess at the structure, which DFT may not use (6 atoms): 13 s on 4 vCPUs (AMD EPYC).", "r²SCAN single point, 4 runs (6 atoms): from 9 s (180 k-points, light settings) to 20 s (486 k-points) on 4 vCPUs, summing to 58 s.", "r²SCAN relaxation (6 atoms, 192 k-points, 6 steps): 30 s on 4 vCPUs (AMD EPYC).", "r²SCAN relaxation (6 atoms, 486 k-points, 4 steps): 10 s on 16 vCPUs (AMD EPYC).", "r²SCAN single point with band energies (6 atoms, 240 k-points, bands at 215 k-points): 12 s on 16 vCPUs (AMD EPYC).", "r²SCAN single point with density of states (6 atoms, 108 k-points, 864-point k-mesh for the density of states): 29 s on 4 vCPUs (Intel Xeon).", "r²SCAN+SOC single point with density of states (6 atoms, 108 k-points, 864-point k-mesh for the density of states): 26 s on 16 vCPUs (AMD EPYC).", "Together these used 21 vCPU-minutes."]}}